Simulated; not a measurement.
{"formula": "ScSb3S6", "space_group": "P2_1/m", "property": "Seebeck coefficient against doping and temperature", "of": {"carriers": "holes"}, "method": {"name": "Boltzmann equation at a constant relaxation time, on HSE06's bands with spin–orbit coupling, as our own script fitted them to its levels and r²SCAN's", "program": "The DFT code and BoltzTraP2 26.3.1", "known_error": "In our tests on 16 doped crystals with gaps under 1 eV in r²SCAN, it missed 66 measured coefficients by 20 μV/K in the median, and nine in ten by under 70. Our checks add no k-points between the lines that a note describes, so a value can occasionally be off by several times what they show, above all where many bands cross near an edge, as in a supercell."}, "notes": ["Each mass is that of one parabolic band with as many holes and the same conductivity or Seebeck coefficient.", "The values without an axis are for grains of all orientations side by side. In so low a symmetry the axes are the conductivity's principal ones, which are found anew at each doping and temperature.", "While one sign of carrier conducts, the coefficient depends on how the relaxation time changes with energy, and not on its length. The second set of values has scattering in proportion to the density of states, which in doped crystals missed measurements by more, nearly always falling short, and sometimes had the wrong sign.", "The highest power factor is sought among the dopings of 10¹⁷ to 10²¹ per cm³ that give the coefficient the carriers' own sign, and leave the Fermi level within 0.5 eV of the gap.", "Doping only moves the Fermi level in the static crystal's bands, which is crude at 10²¹ per cm³. Phonon drag and polarons are left out, and whether the crystal can be so doped or so heated isn't calculated.", "The remaining notes are on the crystal's structure and ground state.", "Without spin–orbit coupling, a narrow gap in r²SCAN+rVV10 of a compound of Sb, Te, Hg or Tl can be too wide as well as too narrow."], "values": {"net_doping_per_cm3": [1e+18, 1e+19, 1e+20, 1e+21], "seebeck_coefficient_microvolt_per_K": {"300 K": [528, 330, 146, 11], "600 K": [603, 405, 210, 37], "900 K": [638, 442, 245, 67]}, "seebeck_coefficient_with_scattering_by_density_of_states_microvolt_per_K": {"300 K": [490, 293, 109, 29], "600 K": [578, 381, 193, 40], "900 K": [625, 430, 236, 48]}, "seebeck_coefficient_by_axis_microvolt_per_K": {"best conducting": {"300 K": [533, 336, 155, 25], "600 K": [619, 421, 227, 49], "900 K": [658, 461, 264, 74]}, "second": {"300 K": [503, 305, 111, -23], "600 K": [555, 357, 159, 8], "900 K": [601, 409, 243, 52]}, "third": {"300 K": [573, 375, 184, -50], "600 K": [628, 429, 226, -13], "900 K": [625, 426, 191, 44]}}, "conductivity_over_relaxation_time_1e18_per_ohm_m_s": {"300 K": [0.027, 0.27, 2.5, 16], "600 K": [0.023, 0.23, 2.2, 15], "900 K": [0.021, 0.21, 2.0, 15]}, "conductivity_over_relaxation_time_by_axis_1e18_per_ohm_m_s": {"best conducting": {"300 K": [0.039, 0.39, 3.7, 35], "600 K": [0.036, 0.36, 3.6, 34], "900 K": [0.035, 0.35, 3.5, 33]}, "second": {"300 K": [0.031, 0.3, 2.5, 9.7], "600 K": [0.019, 0.19, 1.6, 8.9], "900 K": [0.014, 0.14, 1.3, 8.9]}, "third": {"300 K": [0.012, 0.12, 1.3, 2.8], "600 K": [0.013, 0.13, 1.4, 3.1], "900 K": [0.013, 0.13, 1.2, 3.7]}}, "undoped_seebeck_coefficient_microvolt_per_K": {"600 K": -294, "900 K": -188}, "undoped_seebeck_coefficient_with_scattering_by_density_of_states_microvolt_per_K": {"600 K": -534, "900 K": -324}, "undoped_seebeck_coefficient_by_axis_microvolt_per_K": {"best conducting": {"600 K": -733, "900 K": 32}, "second": {"600 K": -56, "900 K": -569}, "third": {"600 K": 338, "900 K": 280}}, "undoped_conductivity_over_relaxation_time_1e18_per_ohm_m_s": {"600 K": 1e-05, "900 K": 0.0014}, "undoped_conductivity_over_relaxation_time_by_axis_1e18_per_ohm_m_s": {"best conducting": {"600 K": 1.4e-05, "900 K": 0.0018}, "second": {"600 K": 1.4e-05, "900 K": 0.0017}, "third": {"600 K": 4.4e-06, "900 K": 0.00055}}, "undoped_carriers_of_each_sign_per_cm3": {"600 K": 170000000000000.0, "900 K": 2.6e+16}, "fermi_level_below_the_valence_band_top_eV": {"300 K": [-0.1, -0.04, 0.04, 0.28], "600 K": [-0.25, -0.13, 0.0, 0.28], "900 K": [-0.42, -0.24, -0.05, 0.27]}, "conductivity_mass_in_electron_masses": {"300 K": [1.0, 1.0, 1.1, 1.8], "600 K": [1.2, 1.2, 1.3, 1.8], "900 K": [1.4, 1.4, 1.4, 1.9]}, "seebeck_mass_in_electron_masses": {"300 K": [1.3, 1.3, 1.3, 0.37], "600 K": [1.2, 1.2, 1.1, 0.62], "900 K": [1.0, 1.0, 1.0, 0.76]}, "highest_power_factor_over_relaxation_time_1e10_W_per_m_K2_s": {"300 K": 5.4, "600 K": 10, "900 K": 13}, "doping_at_that_power_factor_per_cm3": {"300 K": 9e+19, "600 K": 2e+20, "900 K": 2e+20}, "seebeck_coefficient_at_that_power_factor_microvolt_per_K": {"300 K": 154, "600 K": 172, "900 K": 177}, "gap_of_these_bands_eV": 1.38}, "structure": {"cell": {"a": 10.998, "b": 3.721, "c": 11.532, "beta": 97.74}, "sites": [["Sc", "2e", 0.1814, 0.25, 0.0227], ["Sb", "2e", 0.3367, 0.25, 0.4043], ["Sb", "2e", 0.5734, 0.25, 0.1648], ["Sb", "2e", 0.9869, 0.25, 0.7122], ["S", "2e", 0.1138, 0.25, 0.4342], ["S", "2e", 0.2728, 0.25, 0.7954], ["S", "2e", 0.6306, 0.25, 0.4496], ["S", "2e", 0.6298, 0.25, 0.9667], ["S", "2e", 0.7981, 0.25, 0.8036], ["S", "2e", 0.9544, 0.25, 0.1003]], "relaxed_in": "r²SCAN+rVV10", "starting_structure": "a calculated one from the Alexandria database"}, "ground_state": {"method": "r²SCAN+rVV10", "program": "dft", "energy_above_hull_meV_per_atom": 50, "magnetic_order": "none"}, "notes_on_the_results": {"notes": ["The bands are r²SCAN's, corrected by a fit to HSE06's own levels at 36 k-points. Near the edges the fit misses a point that is left out of it by about 3 meV, on average.", "The bands have a gap of 1.38 eV, against a gap of 0.97 eV in r²SCAN with spin–orbit coupling.", "Within 0.3 eV of their top, the valence bands have maxima at Γ (one valley).", "The sums count the calculated bands' states within 1.2 eV of the band edges, with BoltzTraP2's limit on the Fermi function's argument (fd._FD_XMAX) set to 60. For the second set, our script finds the mean squared velocity at each energy in bins of 0.005 meV, on up to eight randomly shifted k-meshes.", "BoltzTraP2 interpolated the bands from 545 k-points that symmetry leaves distinct, and misses further points near the edges by about 1 meV. The crystal's lattice planes lie up to 11.4 Å apart, so each k-point near a band edge was put on a line of 12 across the zone, at right angles to those planes. As a check, the sums were repeated with lines of half as many, and with a Fourier series that is smoother from one line to the next, each time with other random shifts. That changes the given tables of Seebeck coefficients and conductivities by 3% or less, with a coefficient's size taken as at least 86 μV/K and at most 500.", "The undoped values hang on the gap, and the coefficient above all on the assumption that electrons and holes have the same relaxation time. At 600 and 900 K they hold only for a perfect crystal, since a real one's defects can outnumber so few carriers. At 300 K so few carriers cross the gap that they aren't given."]}, "run_times": {"this_property": ["r²SCAN single point (20 atoms, 24 k-points): 11 s on 4 vCPUs (AMD EPYC).", "r²SCAN single point (20 atoms, 90 k-points): 13 s on 16 vCPUs (AMD EPYC).", "r²SCAN single point with band energies, 2 runs (20 atoms, 24 k-points): 6 s (bands at 17 k-points) and 9 s (bands at 57 k-points) on 16 vCPUs (AMD EPYC).", "r²SCAN single point with band energies, 2 runs (20 atoms, 24 k-points, bands at 11 k-points): 12 to 13 s each on 4 vCPUs (AMD EPYC).", "r²SCAN+SOC single point with band energies, 7 runs (20 atoms, 24 k-points): from 16 s (bands at 6 k-points) to 70 s (bands at 50 k-points) on 16 vCPUs (AMD EPYC), summing to 4.7 min.", "Gaussian-process model of a hybrid's correction to the bands, 3 runs: 1 to 2 s each on 4 vCPUs (AMD EPYC), summing to 4 s.", "HSE06+SOC single point with band energies, 5 runs (20 atoms, 15 k-points, bands at 6 k-points, light settings): 90 s to 1.8 min each on 32 vCPUs (AMD EPYC), summing to 8.1 min.", "r²SCAN+SOC single point with band energies, 5 runs (20 atoms, 24 k-points): from 63 s (bands at 68 k-points) to 3.2 min (bands at 69 k-points) on 16 vCPUs (Intel Xeon), summing to 11 min.", "BoltzTraP2, band interpolation and Boltzmann transport, 3 runs (20 atoms, 14 bands): from 10 s (461 irreducible k-points) to 13 s (545 irreducible k-points) on 4 vCPUs (AMD EPYC), summing to 34 s.", "BoltzTraP2, band interpolation and search for valleys (20 atoms, 14 bands, 209 irreducible k-points): 3 s on 4 vCPUs (AMD EPYC).", "Together these used 8.7 vCPU-hours."]}}